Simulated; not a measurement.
{"formula": "Li2PbCuF8", "space_group": "Cmmm", "property": "effective masses", "method": {"name": "r²SCAN without spin–orbit coupling or phonons, as the bare bands' conductivity masses, averaged over each edge's carriers at 300 K", "program": "The DFT code and BoltzTraP2 26.3.1", "known_error": "We have no test on magnets or on bands as narrow as its holes', whose masses depend strongly on the functional, and whose real carriers often hop as small polarons."}, "notes": ["A carrier's mass is the harmonic mean over directions.", "The distance to the next band is the least at one k-point, among the states within 0.1 eV of the edge.", "Spin–orbit coupling on its heavy atoms can change the masses markedly.", "The moments are held in their order, which a real crystal may have lost at 300 K. Another order, even of nearly the same energy, can halve or double a heavy mass.", "Values are capped at 50 mₑ. A heavier mass is only rough, and the interpolation's noise can make it far too light.", "The remaining notes are on the crystal's structure and ground state.", "r²SCAN can choose the wrong magnetic order, or give one to a crystal that really has none."], "caution": "Some of these results are doubtful; see the notes after them.", "structure": {"cell": {"a": 6.485, "b": 6.663, "c": 6.541}, "sites": [["Li", "4k", 0, 0, 0.2838], ["Pb", "2b", 0.5, 0, 0], ["Cu", "2c", 0.5, 0, 0.5], ["F", "4g", 0.1866, 0, 0], ["F", "4h", 0.2132, 0, 0.5], ["F", "8n", 0, 0.2974, 0.2462]], "relaxed_in": "r²SCAN", "starting_structure": "a calculated one from the Alexandria database"}, "values": {"electron_mass_mₑ": 1.3, "electron_masses_by_direction_mₑ": {"along a": 0.9, "along c": 1.3, "along b": 2.0}, "electron_density_of_states_mass_mₑ": 1.2, "effective_density_of_conduction_states_at_300_K_per_cm3": 3.4e+19, "distance_to_the_next_conduction_band_of_its_spin_eV": 0.48, "hole_mass_mₑ": "over 50", "hole_masses_by_direction_mₑ": {"along c": "over 50", "along b": "over 50", "along a": "over 50"}, "hole_density_of_states_mass_mₑ": 27, "effective_density_of_valence_states_at_300_K_per_cm3": 3.6e+21, "distance_to_the_next_valence_band_of_its_spin_eV": 0.73}, "ground_state": {"method": "r²SCAN", "program": "dft", "energy_above_hull_meV_per_atom": 52, "magnetic_order": "antiferromagnetic"}, "notes_on_the_results": {"notes": ["Holes: 110 mₑ along c, 180 along b and 1400 along a, with a harmonic mean of 200. Their density-of-states mass, with all bands and valleys, is 27.3 mₑ. At the edge's own wavevector, the next band of its spin lies 0.73 eV lower. Among the states within 0.1 eV of the edge, that vertical distance is no smaller.", "The gap of these bands, 1.20 eV, is well under HSE06's, 3.54, but HSE06 can overstate the gaps of such compounds, so either may be the nearer.", "The magnetic cell is twice as large as the crystal's primitive cell. That folds the bands, so the next band can be the same one, brought from another wavevector.", "The remaining notes are on the crystal's structure and ground state.", "The crystal's relaxation began in space group C2/m with 12 atoms in the primitive cell, and ended within 0.03 Å of the higher symmetry of space group Cmmm.", "Without a U, the gap in r²SCAN of a compound with moments on an open d shell can be several times too narrow."]}, "run_times": {"this_property": ["r²SCAN single point with band energies, 5 runs (24 atoms, 128 k-points, spin-polarised): from 52 s (bands at 186 k-points) to 1.9 min (bands at 320 k-points) on 16 vCPUs (Intel Xeon), summing to 6.8 min.", "BoltzTraP2, band interpolation and Boltzmann transport (24 atoms, 6 bands, 507 irreducible k-points): 11 s on 4 vCPUs (AMD EPYC).", "Together these used 1.8 vCPU-hours."]}}